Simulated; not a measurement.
{"step": "(Cp)* → CHCHCHCHCH*", "abbreviations": {"Cp": "cyclopentadienyl, C5H5"}, "face": "TiN(100)", "about": "Part of a network of reactions for the thermal atomic layer deposition of TiN on itself. The slab was cut from the crystal at rev-vdW-DF2's lattice (a = 4.230 Å), and is 6.4 Å thick, with its lowest 50% of atoms held and N and Ti outermost. In rev-vdW-DF2 it had the lowest surface energy of 6 endings with the film's own formula, of 6 low-index faces that aren't polar, each in its smallest cell. In rev-vdW-DF2's tests of this slab with Cl, CO and an adatom, a finer k-mesh than the energies' moved an energy of adsorption by up to 0.03 eV (1.4%), a wider cell (where the site was the same) by 0.010 eV (0.5%), and more held layers by 0.12 eV (6.2%), where the percentages are of those energies' mean size. Its low work function can bring the program's warning of density in the vacuum, but 7.5 Å more vacuum moved the energies of NH₃, NH₂ and Br by under 0.001 eV (0.1% of their binding). Vibrations are taken on a rigid slab, so by the reduced mass the stretch of a bond to one of its N, other than H's, can be a quarter or more too low.", "method": "Plane-wave PAW DFT in our DFT code. rev-vdW-DF2 made the structures and vibrations, from starts that learned potentials proposed, and r²SCAN+rVV10, optB88-vdW and RPBE are single points on those structures. optB88-vdW is close kin to rev-vdW-DF2, so their agreement shows little, and RPBE has no dispersion, so it binds large fragments too weakly. A star marks what is adsorbed. Each fragment is alone in its cell on a clean face, where a film that grows is crowded and rough. Energies are electronic, with no zero-point energy unless they say so. The slab is Ti48N48, with its lowest 48 atoms held, in a cell of 1.07 nm² by 25 Å, with a dipole correction. Its k-mesh is 2×2 shifted for structures and 3×3 for energies, which are extrapolated from a Gaussian smearing of 0.2 eV. Each energy had a search for lower electronic states. rev-vdW-DF2's also tested for a magnet, and the other methods have spin only where it found one. Wavenumbers are with the slab held still, so by the reduced mass the stretch of a bond to one of its atoms is too low, by up to about half where that atom is much the lighter. Reactants and products are each at their lowest found, and apart, from runs that aren't among those timed here. Atoms count as bonded within 1.22 times the sum of their covalent radii plus 0.1 Å, and hollows of different stacking aren't told apart.", "search": "The learned potential PET-MAD began 18 scans and 40 guesses with the bonds half made, and refined the lowest, which it also tried at 24 other places. Another learned potential climbed from 32 copies of the lowest tops. DFT tried 4 of the lowest paths, and a lower one may exist. Moves between sites and conformers are taken to be faster than the step. One calculator jumped between all these structures, which is the likely cause of any warning on its trajectory's energy.", "known_errors": ["Against 15 barriers of small molecules on Ru, Rh, Ir and NiAl, derived from measurements (three are those of functionals that match molecular beams, one of them RPBE), the mean absolute error was 0.41 eV (46% of the mean size) in rev-vdW-DF2, 0.50 (55%) in r²SCAN+rVV10, 0.35 (39%) in optB88-vdW and 0.16 (18%) in RPBE. On average rev-vdW-DF2 put the 7 from the gas 0.56 eV (77%) too low, the 5 splittings on the surface 0.29 eV (31%) too low and the 3 recombinations 0.28 eV (22%) too high. In rev-vdW-DF2, 29 differences between them of over 0.2 eV (0.87 on average) were 58% off, and 86% had the right sign. So rev-vdW-DF2 missed our pass mark (0.2 eV and 25%, with differences under 50% off and 85% right in sign). RPBE met it. Trends between faces are barely tested. No measured case had a halogen, a precursor or a large ligand, or was on Mo or a silicide.", "A random 162 steps were searched again on PET-MAD alone, about three times as hard and from another seed. In rev-vdW-DF2 its top was over 0.1 eV lower (about 14% of a typical barrier) in 24, and that much higher in 11. Only 10 of the lower ones were converged saddles that lead to the products, and those were at most 0.5 eV lower.", "As a test of the program alone, VASP made r²SCAN+rVV10 single points on the same structures for 1099 steps of smaller fragments without spin. Its barriers differed from our DFT code's by a mean 0.004 eV (0.6% of their mean size), and by at most 0.03."], "outcome": "The top is a saddle that was converged on DFT's forces, with a negative curvature along its mode. DFT relaxations from its two sides gave the structures before and after it. Those could stop at 0.05 eV/Å, so either may be a shelf and no true minimum.", "top_above_the_reactants_eV": {"rev-vdW-DF2": 2.43, "r²SCAN+rVV10": 2.42, "optB88-vdW": 2.4, "RPBE": 2.6, "range": "0.20 eV, 8% of their mean size (0.03 eV without RPBE)"}, "reaction_energy_eV": {"rev-vdW-DF2": 2.23, "r²SCAN+rVV10": 2.11, "optB88-vdW": 2.08, "RPBE": 2.05, "range": "0.18 eV, 9% of their mean size (0.15 eV without RPBE)", "signs": "agree"}, "rates": {"about": "By transition-state theory, at kT/h over the highest in free energy of the top and the two sides, with no tunnelling, diffusion or count of equivalent paths. Where two fragments meet, a constant is per site, and is to be multiplied by both coverages. The adsorbate's atoms vibrate harmonically on a rigid slab, with imaginary modes and those under 50 cm⁻¹ raised to that, which understates the entropy of what is loosely bound.", "°C": [200, 300, 400], "forward": {"rev-vdW-DF2_zero_point_change_to_the_top_eV": -0.11, "rev-vdW-DF2_prefactor_over_the_top_at_300_°C_per_s": "9.1e+11", "log10_rate_constant_per_s": {"rev-vdW-DF2": [-12.8, -8.4, -5.3], "r²SCAN+rVV10": [-12.7, -8.3, -5.3], "optB88-vdW": [-12.5, -8.2, -5.1], "RPBE": [-14.6, -9.9, -6.6], "range": [2.1, 1.7, 1.5], "range_without_RPBE": [0.3, 0.2, 0.2]}}, "backward": {"rev-vdW-DF2_zero_point_change_to_the_top_eV": -0.01, "rev-vdW-DF2_prefactor_over_the_top_at_300_°C_per_s": "4.4e+12", "log10_rate_constant_per_s": {"rev-vdW-DF2": [10.6, 11.0, 11.2], "r²SCAN+rVV10": [9.5, 10.0, 10.4], "optB88-vdW": [9.3, 9.9, 10.3], "RPBE": [6.8, 7.9, 8.6], "range": [3.8, 3.1, 2.6], "range_without_RPBE": [1.3, 1.1, 0.9]}}}, "in_rev-vdW-DF2": {"apart": {"(Cp)*": "C to 1 Ti", "CHCHCHCHCH*": "C to 1 Ti (×3); H to 1 Ti"}, "along_the_path": {"before": {"eV_against_the_top_on_the_structures_mesh": -2.51, "parting_C3–C5_Å": 1.42, "bonded": "C to 1 Ti"}, "top": {"eV_against_the_top_on_the_structures_mesh": 0.0, "parting_C3–C5_Å": 2.18, "bonded": "C to 1 Ti (×3); C to 2 Ti (×2)"}, "after": {"eV_against_the_top_on_the_structures_mesh": -0.2, "parting_C3–C5_Å": 2.64, "bonded": "C to 1 Ti (×3); C to 2 Ti (×2)"}}, "at_the_top": {"bonds_to_the_slab_Å": {"C1–Ti(s)": [2.58], "C3–Ti(s)": [2.24, 2.42], "C5–Ti(s)": [2.25, 2.41], "C7–Ti(s)": [2.58], "C9–Ti(s)": [2.52]}, "own_bonds_Å": {"C1–C3": 1.4, "C5–C7": 1.4, "C1–C9": 1.44, "C7–C9": 1.44}, "bader_charge_e": -1.19, "bader_charges_e": {"C1": -0.12, "C3": -0.4, "C5": -0.4, "C7": -0.12, "C9": -0.2}, "work_function_eV": {"clean": 3.17, "with_it": 3.56}, "d_band_centre_of_the_bonded_atoms_when_clean_eV": 0.79, "largest_move_of_a_slab_atom_Å": 0.45, "wavenumbers_cm-1": "340i 83 148 179 225 307 383 498 507 564 636 683 715 795 817 853 961 980 1049 1060 1184 1202 1336 1363 1416 2934 2938 3015 3017 3050", "structure_Å": "C1 0.00 0.00 2.36; H2 -0.79 -0.54 2.89; C3 -0.16 1.33 1.97; H4 -1.02 1.89 2.38; C5 1.97 1.75 1.97; H6 2.56 2.59 2.38; C7 2.32 0.46 2.36; H8 3.26 0.25 2.89; C9 1.32 -0.57 2.30; H10 1.51 -1.55 2.75; Ti(s) -0.97 0.21 -0.02; Ti(s) 0.71 2.49 0.26; Ti(s) 3.13 1.03 -0.01; Ti(s) 1.50 -1.47 -0.04"}}, "run_times": ["a search for a fragment's poses with the learned potential PET-MAD (106 atoms): 987 s on 16 vCPUs (Intel Xeon).", "a search for a step's saddles with the learned potential PET-MAD (106 atoms): 1,372 s on 16 vCPUs (AMD EPYC).", "rev-vdW-DF2 search for a saddle and its ends in our DFT code, with the learned potential PET-MAD choosing the steps, 2 runs (106 atoms): 460 to 793 s each on 16 vCPUs (AMD EPYC).", "rev-vdW-DF2 relaxation of a slab in our DFT code (96 atoms): 72 s on 16 vCPUs (Intel Xeon).", "rev-vdW-DF2 single point on a slab in our DFT code, with a search for lower electronic states, 3 runs (96 to 106 atoms): 53 to 643 s each on 16 vCPUs (AMD EPYC, Intel Xeon).", "r²SCAN+rVV10 single point on a slab in our DFT code, with a search for lower electronic states, 2 runs (96 to 106 atoms): 141 to 404 s each on 16 vCPUs (AMD EPYC, Intel Xeon).", "optB88-vdW single point on a slab in our DFT code, with a search for lower electronic states, 2 runs (96 to 106 atoms): 53 to 107 s each on 16 vCPUs (AMD EPYC, Intel Xeon).", "RPBE single point on a slab in our DFT code, with a search for lower electronic states, 2 runs (96 to 106 atoms): 50 to 125 s each on 16 vCPUs (AMD EPYC, Intel Xeon).", "searches for saddles and their ends with a learned potential, and not DFT (106 atoms): 14 s on one shared H100.", "rev-vdW-DF2 force constants of an adsorbate by finite differences in our DFT code, 2 runs (106 atoms): 634 to 1,073 s each on 16 vCPUs (AMD EPYC, Intel Xeon)."]}